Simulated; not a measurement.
{"formula": "ZnPtIrO6", "space_group": "P-31c", "property": "orbital make-up of the electronic states", "method": {"name": "r²SCAN, with Löwdin's projections of the states", "program": "our DFT code", "known_error": "In our tests on 61 crystals, our DFT code and VASP agreed within 0.05 eV on a centre and 1 point on a share nine times in ten, but another choice of orbitals often changes a share by 10 to 60% of itself, and typically moves a centre by 0.1 eV, or by 0.3 for an early metal's d and 0.7 for a metal's p."}, "notes": ["Our DFT code projects the states on free atoms' orbitals, made orthogonal by Löwdin's method, and our own script averages over energy, so counts and shares are approximate.", "A shell's centre is the mean energy of the middle 80% of its filled states, over all its element's atoms, and its marks are the means around their 10% and 90% points. Its count includes its share of the bonds, so a formally empty shell has one too.", "What a shell has below the lowest energy that is counted, as in the 2s bands of N, O and F, is left out, so its count can be short.", "In our tests against measurement (in arXiv:1505.05245 and arXiv:2007.11150), r²SCAN put the d states of Zn and Cd 1.6 to 3.2 eV too high.", "Energies are from the valence-band top, and states are counted down to −12 eV, or −17 for Zn 3d. A shell may have gaps between its marks, so its centre is a mean and needn't be a level. Weight in a distant band can pull a mark far out, and the centre too.", "The shares of the highest filled and the lowest empty state are means over any states that are degenerate with them. Those within 0.3 eV can differ, since a flatter band nearby can outweigh that state.", "The rest of the states lies in shells that aren't named, such as most elements' outer s, or in no orbital, as between the atoms. Most metals' empty p shells aren't projected on, so their neighbours' counts and shares take in part of that weight.", "The remaining notes are on the crystal's structure and ground state.", "The ground state's band edges weren't searched for again with spin–orbit coupling, so its gap with that may be too wide. The ground state's two gaps alone don't show whether spin–orbit coupling has inverted the bands.", "With spin–orbit coupling a gap in r²SCAN is usually too narrow, unless the bands are inverted, so it needn't be nearer the real one than the gap without.", "The magnetic orders were compared without spin–orbit coupling, which is strong on Ir, and can change which is lowest.", "r²SCAN can choose the wrong magnetic order, or give one to a crystal that really has none."], "caution": "The crystal's structure or ground state is in some doubt; see the notes after the results.", "structure": {"cell": {"a": 5.116, "c": 8.757}, "sites": [["Zn", "2b", 0, 0, 0], ["Pt", "2c", "1/3", "2/3", 0.25], ["Ir", "2d", "2/3", "1/3", 0.25], ["O", "12i", 0.0088, 0.3548, 0.6299]], "relaxed_in": "r²SCAN", "starting_structure": "a calculated one from the Alexandria database"}, "values": {"filled_shells": {"Zn 3d": {"electrons_per_atom": 9.9, "centre_eV": -5.14, "lower_mark_eV": -6.4, "upper_mark_eV": -3.6}, "Pt 5d": {"electrons_per_atom": 7.5, "centre_eV": -4.09, "lower_mark_eV": -7.4, "upper_mark_eV": -0.6}, "Ir 5d": {"electrons_per_atom": 6.2, "centre_eV": -4.83, "lower_mark_eV": -7.6, "upper_mark_eV": -0.7}, "O 2p": {"electrons_per_atom": 4.9, "centre_eV": -3.96, "lower_mark_eV": -7.3, "upper_mark_eV": -0.9}}, "shares_within_0.3_eV_of_the_valence_band_top_percent": {"O 2p": 62, "Pt 5d": 23, "Ir 5d": 12, "Zn 3d": 1, "the rest": 2}, "shares_within_0.3_eV_of_the_conduction_band_bottom_percent": {"O 2p": 47, "Ir 5d": 42, "Pt 5d": 6, "Zn 3d": 1, "the rest": 4}, "shares_of_the_highest_filled_state_percent": {"O 2p": 61, "Ir 5d": 19, "Pt 5d": 16, "Zn 3d": 1, "the rest": 3}, "shares_of_the_lowest_empty_state_percent": {"Ir 5d": 44, "O 2p": 44, "Pt 5d": 5, "Zn 3d": 1, "the rest": 6}}, "ground_state": {"method": "r²SCAN", "program": "our DFT code", "energy_above_hull_meV_per_atom": 95, "magnetic_order": "antiferromagnetic", "kind_of_order_is_decided_in_this_method": false}, "notes_on_the_results": {"notes": ["These states are calculated without spin–orbit coupling, which would split Ir 5d and Pt 5d, and could mix or swap the make-up of the band edges.", "The remaining notes are on the crystal's structure and ground state.", "The magnetic order is undecided, since the states that were compared may fill their orbitals differently.", "In its magnetic order, a distortion strains the crystal by up to 0.3%, which is averaged out in the structure that is given.", "Without a U, the gap in r²SCAN of a compound with moments on an open d shell can be several times too narrow."]}, "run_times": {"this_property": ["Our DFT code, r²SCAN single point with density of states (36 atoms, 96 k-points, 539-point k-mesh for the density of states, spin-polarised): 3.9 min on 16 vCPUs (AMD EPYC)."]}}